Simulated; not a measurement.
{"material": "amorphous SiO₂/largely crystalline HfO₂ with an oxide layer of 75% Ce and 25% Ac", "family": "dipole layers between amorphous silica and largely crystalline hafnia", "design": {"dopant": "Ac", "codopant": "Ce", "share": 75}, "added_cations_1e14_per_cm2": {"Ac": 1.81, "Ce": 5.44}, "method": "Learned potentials made this structure. NEP89 quenched the two films, and PET-MAD relaxed them, and then, with every mass set to 25 u, melted the middle of the stack at 5000 K, held it at 3200 K for 4.5 ps, cooled it to 1400 K in 9 ps and then to 100 K, and relaxed it. r²SCAN at 500 eV (PAW, Γ point, dipole correction) then relaxed it for up to 12 steps, towards 0.12 eV/Å. Atoms tagged 0 stayed where the potentials put them, and those tagged 2 moved as one body. The undoped stacks' and crystalline oxides' values were calculated beforehand in the DFT code, with the same PAW files. A threshold shift is the vacuum step of a blank, which is the same stack with a layer of HfO₂, less this stack's.", "check_against_measurements": "This method missed its check: for six elements, differences between mean shifts were 0.32 V off, where 0.25 was allowed and predicting no change gives 0.44. That supports a large change's direction, and not its size. The other quantities are unchecked. No measured shift was compared for Ac. No measured shift was compared for Ce.", "limits": "There is no silicon channel, gate metal or fixed charge, and the layer was put at the interface by hand. The potentials have no explicit long-range electrostatics. PET-MAD's energies favour large dipoles more than r²SCAN's do, so it probably exaggerates differences between layers. The slab's free faces can set its gap. The melt's height is fixed by an assumed volume for each oxide, which the added thickness mostly repeats.", "note": "This is one small glass. Its step scatters from glass to glass by 0.6 to 1.2 V, depending on the layer, so only the mean of many is a prediction. A state's shares are as the DFT code divides it among the atoms, and another division would give other shares.", "zero_of_the_shifts": "The blank only adds HfO₂ to HfO₂, which should shift nothing, yet its vacuum step lies 0.26 ± 0.05 V from that of the stack with no layer, for an unknown cause. So the zero of these shifts is unsure by about that much, and those from the blank were mostly more negative than the measured ones.", "threshold_shift_of_all_cells_V": {"mean": -0.595, "standard_error": 0.069, "cells": 121, "mean_from_the_stack_with_no_layer": -0.328}, "left_out_of_the_mean_because": "the gap was under 0.2 eV", "r2SCAN": {"vacuum_step_hafnia_less_silica_eV": 1.021, "slab_gap_eV": 0.036, "highest_filled_state_shares": {"O": 0.95, "Si": 0.0, "Hf": 0.04, "Ce": 0.01, "Ac": 0.0}, "lowest_empty_state_shares": {"O": 0.04, "Si": 0.0, "Hf": 0.0, "Ce": 0.96, "Ac": 0.0}, "threshold_shift_V": -2.927, "largest_force_left_eV_per_angstrom": 0.081, "dopants": {"Ac": {"effective_coordination_number": 5.3, "oxygen_bond_angstrom": 2.481, "share_of_its_oxygens_on_Si": 0.67, "share_of_its_oxygens_on_Hf": 0.42}, "Ce": {"effective_coordination_number": 4.54, "oxygen_bond_angstrom": 2.185, "share_of_its_oxygens_on_Si": 0.57, "share_of_its_oxygens_on_Hf": 0.5}}, "Si_O_Si_bridges": 36, "oxygens_on_one_Si": 24, "O_O_bonds": 0}, "structure_from_the_learned_potentials": {"cell_angstrom": [10.5, 10.5, 30.0], "elements": "O O O O O Si O Si O O O O Si O Si O Si O Si O O O O Si O Si Si Si O Si O O O Si O Si Si O Si Si O O Si O O Si O Si O O O O O O O Si Si O O O O Si O O O O O O Si O O Si O Hf O O O O Hf Hf O O Hf O O Hf O O Hf O Hf O O O O O Hf O Hf O O O O O O O Hf O O O Hf Hf Hf O O Hf O Hf Hf O O O Hf Hf Hf O O O O O O Hf Hf Hf O O Hf O O O O O O Hf O O O O O Ce Ce Ac Ce O O O O O O O Ce O Ce Ce O Ac O", "tags": "00010111010101100110000000010110111000000010110111001100010111111011110112222121121122112121222212112222122121122112121222111122211211121111121211111111111111111111111", "positions_angstrom": [[1.98, 3.914, 8.054], [7.871, 2.614, 8.172], [5.545, 5.747, 6.676], [4.547, 7.556, 9.885], [4.013, 0.08, 6.096], [8.874, 2.344, 9.451], [1.983, 5.166, 12.674], [8.914, 4.061, 12.227], [9.98, 6.447, 5.294], [6.699, 8.342, 16.34], [4.756, 4.007, 8.443], [4.976, 2.509, 10.66], [0.583, 4.335, 8.783], [6.149, 9.548, 10.537], [3.447, 8.069, 10.996], [0.914, 9.46, 9.033], [7.845, 2.907, 6.557], [8.506, 0.893, 9.954], [2.036, 0.011, 9.66], [8.814, 4.104, 6.036], [8.344, 1.584, 5.721], [6.611, 7.559, 8.353], [1.002, 4.284, 5.64], [5.262, 9.753, 6.712], [1.362, 9.98, 6.52], [8.335, 0.04, 6.244], [10.143, 5.045, 6.134], [5.308, 8.977, 15.773], [5.351, 8.254, 6.088], [6.983, 4.963, 14.463], [1.591, 7.213, 16.178], [2.798, 0.661, 8.347], [9.218, 5.503, 11.622], [7.975, 7.75, 15.527], [0.21, 9.756, 15.188], [9.176, 7.733, 5.932], [5.084, 4.227, 6.874], [10.095, 8.07, 7.229], [2.203, 3.553, 6.466], [0.196, 9.522, 7.585], [6.27, 3.27, 6.306], [4.989, 9.603, 8.299], [1.176, 9.739, 13.826], [9.394, 0.018, 7.499], [1.139, 10.206, 20.297], [4.802, 4.004, 10.059], [2.123, 1.965, 6.161], [2.13, 5.489, 11.126], [2.555, 0.059, 14.02], [5.379, 4.901, 14.154], [6.756, 10.362, 6.583], [8.835, 9.25, 5.315], [7.415, 6.553, 14.495], [4.166, 7.902, 12.433], [10.26, 2.956, 8.956], [2.582, 0.539, 6.748], [6.294, 7.138, 6.805], [3.016, 9.581, 10.595], [7.734, 7.048, 6.125], [4.84, 4.905, 20.901], [4.876, 2.984, 16.12], [10.265, 3.008, 14.757], [7.632, 4.148, 13.197], [3.393, 4.57, 10.629], [1.5, 1.207, 10.522], [10.331, 5.324, 7.737], [8.402, 3.235, 10.817], [0.872, 4.948, 10.218], [4.334, 3.846, 14.852], [10.445, 7.639, 18.796], [3.7, 4.014, 6.058], [5.649, 8.577, 9.338], [7.263, 7.24, 19.023], [1.742, 7.254, 23.178], [5.24, 0.571, 24.706], [10.492, 0.885, 22.88], [5.238, 3.378, 24.644], [1.699, 7.289, 21.073], [8.743, 2.004, 23.173], [4.21, 9.85, 18.747], [7.39, 1.586, 17.911], [1.74, 0.572, 24.701], [8.722, 0.876, 19.147], [3.884, 2.648, 13.868], [5.243, 8.632, 24.652], [5.243, 7.256, 23.183], [5.29, 2.268, 21.126], [1.683, 2.588, 20.754], [3.493, 9.92, 24.278], [2.853, 4.955, 19.405], [10.493, 9.922, 24.276], [10.315, 4.306, 15.631], [3.491, 0.886, 22.886], [8.742, 5.819, 24.703], [5.237, 5.818, 24.706], [6.996, 8.664, 22.701], [3.682, 3.191, 20.278], [10.491, 6.138, 22.884], [6.987, 8.483, 20.489], [3.098, 4.795, 15.319], [1.74, 5.818, 24.699], [3.491, 6.139, 22.883], [1.738, 3.379, 24.639], [6.991, 6.139, 22.891], [1.195, 2.241, 14.682], [3.485, 3.408, 22.689], [10.489, 4.668, 24.268], [5.298, 7.46, 21.106], [10.491, 8.659, 22.698], [10.075, 10.36, 17.981], [10.273, 3.48, 20.53], [3.488, 4.668, 24.27], [5.24, 2.004, 23.177], [8.675, 2.16, 20.897], [8.245, 8.858, 14.339], [6.993, 9.922, 24.282], [3.423, 1.115, 19.313], [1.74, 2.003, 23.17], [8.873, 6.129, 19.314], [1.745, 8.63, 24.647], [8.74, 3.38, 24.642], [10.486, 3.41, 22.685], [0.082, 8.618, 20.593], [6.54, 3.263, 17.392], [9.072, 0.18, 14.066], [3.581, 8.008, 19.02], [6.99, 3.413, 22.691], [6.992, 0.889, 22.892], [8.743, 8.631, 24.655], [1.436, 8.235, 13.36], [5.971, 9.902, 19.553], [6.99, 4.669, 24.275], [1.4, 0.983, 18.825], [0.399, 8.689, 17.047], [8.715, 9.759, 20.32], [8.746, 0.572, 24.703], [3.531, 6.597, 20.405], [8.727, 4.847, 20.902], [2.099, 2.379, 17.297], [9.256, 7.554, 16.427], [9.087, 1.902, 14.993], [3.5, 8.662, 22.696], [4.334, 7.752, 15.392], [8.743, 7.258, 23.183], [10.258, 2.204, 18.933], [8.867, 7.371, 21.05], [5.595, 9.754, 14.364], [7.31, 4.274, 15.832], [4.722, 10.093, 16.793], [2.734, 6.834, 14.345], [6.648, 1.17, 11.051], [2.055, 2.419, 12.406], [6.696, 3.946, 20.569], [0.14, 0.098, 12.864], [7.34, 7.437, 11.266], [5.167, 3.376, 18.809], [10.098, 3.295, 13.02], [7.627, 4.537, 18.57], [7.528, 0.336, 12.734], [6.076, 4.929, 10.436], [6.372, 8.566, 12.826], [2.223, 7.048, 10.765], [7.845, 5.956, 10.071], [2.997, 1.235, 15.872], [2.1, 10.101, 17.409], [1.508, 4.877, 17.276], [0.003, 4.873, 19.098]]}, "structure_after_r2SCAN": {"cell_angstrom": [10.5, 10.5, 30.0], "elements": "O O O O O Si O Si O O O O Si O Si O Si O Si O O O O Si O Si Si Si O Si O O O Si O Si Si O Si Si O O Si O O Si O Si O O O O O O O Si Si O O O O Si O O O O O O Si O O Si O Hf O O O O Hf Hf O O Hf O O Hf O O Hf O Hf O O O O O Hf O Hf O O O O O O O Hf O O O Hf Hf Hf O O Hf O Hf Hf O O O Hf Hf Hf O O O O O O Hf Hf Hf O O Hf O O O O O O Hf O O O O O Ce Ce Ac Ce O O O O O O O Ce O Ce Ce O Ac O", "tags": "00010111010101100110000000010110111000000010110111001100010111111011110112222121121122112121222212112222122121122112121222111122211211121111121211111111111111111111111", "positions_angstrom": [[1.98, 3.914, 8.054], [7.871, 2.614, 8.172], [5.545, 5.747, 6.676], [4.455, 7.505, 9.797], [4.013, 0.08, 6.096], [8.852, 2.372, 9.473], [1.918, 4.889, 12.65], [8.681, 3.891, 12.419], [9.98, 6.447, 5.294], [6.428, 8.004, 16.428], [4.756, 4.007, 8.443], [5.238, 2.596, 10.642], [0.583, 4.335, 8.783], [6.074, 9.441, 10.572], [3.383, 7.998, 10.949], [0.914, 9.46, 9.033], [7.845, 2.907, 6.557], [8.511, 0.911, 9.998], [2.034, 0.001, 9.659], [8.814, 4.104, 6.036], [8.344, 1.584, 5.721], [6.611, 7.559, 8.353], [1.002, 4.284, 5.64], [5.262, 9.753, 6.712], [1.362, 9.98, 6.52], [8.335, 0.04, 6.244], [10.143, 5.045, 6.134], [5.038, 8.636, 15.855], [5.351, 8.254, 6.088], [6.619, 4.555, 14.584], [1.329, 6.832, 16.268], [2.798, 0.661, 8.347], [9.106, 5.377, 12.005], [7.66, 7.353, 15.593], [-0.079, 9.344, 15.303], [9.176, 7.733, 5.932], [5.084, 4.227, 6.874], [10.095, 8.07, 7.229], [2.203, 3.553, 6.466], [0.196, 9.522, 7.585], [6.27, 3.27, 6.306], [4.989, 9.603, 8.299], [0.935, 9.381, 13.981], [9.394, 0.018, 7.499], [0.744, 9.531, 20.395], [4.912, 4.078, 10.051], [2.123, 1.965, 6.161], [2.141, 5.361, 11.151], [2.28, -0.274, 14.246], [5.013, 4.509, 14.288], [6.756, 10.362, 6.583], [8.835, 9.25, 5.315], [7.075, 6.14, 14.624], [4.119, 7.86, 12.373], [10.26, 2.956, 8.956], [2.582, 0.539, 6.748], [6.294, 7.138, 6.805], [2.981, 9.521, 10.572], [7.734, 7.048, 6.125], [4.411, 4.27, 21.078], [4.461, 2.566, 16.266], [9.889, 2.65, 14.998], [7.279, 3.872, 13.214], [3.492, 4.625, 10.611], [1.473, 1.173, 10.533], [10.331, 5.324, 7.737], [8.384, 3.246, 10.851], [0.832, 4.933, 10.228], [3.974, 3.439, 14.982], [10.088, 7.031, 18.88], [3.7, 4.014, 6.058], [5.595, 8.527, 9.325], [6.887, 6.648, 19.12], [1.309, 6.566, 23.327], [4.806, -0.117, 24.855], [10.058, 0.197, 23.028], [4.805, 2.69, 24.793], [1.262, 6.638, 21.218], [8.309, 1.316, 23.322], [3.774, 9.239, 18.881], [6.971, 1.035, 18.025], [1.306, -0.116, 24.85], [8.255, 0.268, 19.302], [3.56, 2.265, 13.966], [4.81, 7.943, 24.801], [4.809, 6.567, 23.331], [4.848, 1.606, 21.27], [1.253, 1.918, 20.845], [3.059, 9.232, 24.426], [2.446, 4.345, 19.594], [10.06, 9.234, 24.424], [9.904, 3.95, 15.86], [3.058, 0.198, 23.035], [8.309, 5.131, 24.852], [4.804, 5.13, 24.854], [6.562, 7.975, 22.85], [3.275, 2.55, 20.421], [10.058, 5.45, 23.032], [6.577, 7.85, 20.615], [2.719, 4.379, 15.435], [1.307, 5.13, 24.848], [3.058, 5.45, 23.032], [1.305, 2.69, 24.787], [6.558, 5.451, 23.039], [0.816, 1.877, 14.942], [3.052, 2.72, 22.837], [10.056, 3.979, 24.417], [4.899, 6.803, 21.242], [10.058, 7.97, 22.846], [9.631, 9.799, 18.1], [9.829, 2.848, 20.698], [3.054, 3.98, 24.418], [4.807, 1.316, 23.326], [8.224, 1.511, 21.048], [7.949, 8.472, 14.399], [6.56, 9.233, 24.43], [3.032, 0.521, 19.446], [1.307, 1.315, 23.319], [8.465, 5.488, 19.471], [1.311, 7.941, 24.796], [8.307, 2.692, 24.791], [10.053, 2.721, 22.834], [-0.334, 7.961, 20.744], [6.167, 2.744, 17.53], [8.856, -0.205, 14.227], [3.147, 7.383, 19.16], [6.556, 2.724, 22.84], [6.558, 0.201, 23.041], [8.31, 7.942, 24.804], [1.247, 7.904, 13.461], [5.537, 9.258, 19.669], [6.556, 3.981, 24.423], [0.978, 0.444, 19.058], [0.029, 8.221, 17.233], [8.303, 9.116, 20.438], [8.313, -0.116, 24.852], [3.118, 5.981, 20.587], [8.29, 4.204, 21.056], [1.674, 1.93, 17.569], [8.959, 7.148, 16.448], [8.726, 1.509, 15.135], [3.067, 7.974, 22.845], [4.159, 7.414, 15.288], [8.309, 6.57, 23.332], [9.791, 1.585, 19.108], [8.448, 6.72, 21.183], [5.404, 9.539, 14.524], [6.925, 3.75, 15.893], [4.324, 9.596, 16.934], [2.42, 6.421, 14.509], [6.661, 1.056, 11.116], [1.65, 2.135, 12.655], [6.264, 3.316, 20.749], [-0.078, -0.221, 13.007], [7.426, 7.456, 11.367], [4.788, 2.775, 18.947], [9.758, 3.029, 13.256], [7.244, 3.954, 18.696], [7.371, 0.025, 12.793], [6.182, 5.059, 10.33], [6.144, 8.422, 12.929], [2.171, 6.95, 10.857], [8.053, 6.007, 10.28], [2.621, 0.851, 16.144], [1.715, 9.626, 17.564], [1.146, 4.52, 17.52], [-0.394, 4.254, 19.292]]}, "run_times": ["melt and quench of 2 cells with the learned potential PET-MAD, 64 runs (167 atoms): 2,176 to 5,663 s each on 4 vCPUs (AMD EPYC, Intel Xeon).", "r²SCAN relaxation, 126 runs (167 atoms): 623 to 8,731 s each on 16 vCPUs (AMD EPYC, Intel Xeon).", "HSE06 single point, 4 runs (167 atoms): 1,169 to 1,828 s each on 16 vCPUs (AMD EPYC, Intel Xeon).", "r²SCAN relaxation, with no result as it passed its time limit: 21,604 s on 16 vCPUs (Intel Xeon)."]}